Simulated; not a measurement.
{"formula": "Cs2LiLaF6", "space_group": "Fm-3m", "property": "band gap", "method": {"name": "HSE06, without phonons or spin–orbit coupling, but for the values that name the coupling", "program": "dft"}, "notes": ["HSE06's band edges were sought on its k-mesh, at points where the ground state's bands lie at or near their edges, and where its own levels pointed to a narrower gap. So a place that symmetry doesn't fix is usually taken from those bands, and is only rough.", "Coordinates of k are in the reciprocal axes of the conventional cell."], "structure": {"cell": {"a": 8.976}, "sites": [["Cs", "8c", 0.25, 0.25, 0.25], ["Li", "4a", 0, 0, 0], ["La", "4b", 0.5, 0.5, 0.5], ["F", "24e", 0.2405, 0, 0]], "relaxed_in": "r²SCAN", "starting_structure": "a calculated one from the Alexandria database"}, "values": {"band_gap_eV": 9.19, "gap_type": "indirect", "valence_top_at": "near k = (0.62, 0.62, 0)", "conduction_bottom_at": "Γ", "least_direct_gap_eV": 9.41, "least_direct_gap_at": "Γ", "band_gap_with_spin_orbit_eV": 9.13}, "ground_state": {"method": "r²SCAN", "program": "dft", "energy_above_hull_meV_per_atom": 66, "band_gap_eV": 7.4, "magnetic_order": "none"}, "notes_on_the_results": {"notes": ["The gap with spin–orbit coupling is HSE06's, less the 0.06 eV that the coupling takes from the gap in r²SCAN on this structure."], "on_the_method": {"known_error": "In our tests on 19 halides to which it gave over 6 eV, HSE06 was 2 eV narrower than the measured gap on average."}}, "run_times": {"this_property": ["HSE06 single point with band energies (10 atoms, 3×3×3 k-mesh, bands at 4 k-points): 10 s on 16 vCPUs (Intel Xeon).", "r²SCAN+SOC single point with band energies (10 atoms, 4×4×4 k-mesh, with a search for the band edges over many further k-points): 5 s on 16 vCPUs (Intel Xeon).", "Together these used 4.0 vCPU-minutes.", "Of these, the runs added for a study of the band edges with spin–orbit coupling (methods run: r²SCAN+SOC) used 80 vCPU-seconds.", "A calculation may also rest on runs that weren't added for it."]}}